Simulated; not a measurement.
{"formula": "RhSi64", "space_group": "P-43m", "property": "band gap", "method": {"name": "HSE06, without phonons or spin–orbit coupling", "program": "dft", "known_error": "In our tests HSE06 closed several narrow gaps, of up to 0.3 eV, and an optical one of 0.75 eV. A zero can also be false where the real crystal has a lower symmetry."}, "notes": ["An atomic sphere holds only a third to three quarters of a 4d or 5d ion's spin."], "caution": "The crystal's structure or ground state is in some doubt; see the notes after the results.", "values": {"band_gap_eV": 0.0, "sizes_of_the_largest_moments_within_atomic_spheres_μB": {"Rh": 0.43}}, "structure": {"cell": {"a": 10.897}, "sites": [["Rh", "1a", 0, 0, 0], ["Si", "4e", 0.1297, 0.1297, 0.1297], ["Si", "4e", 0.2527, 0.2527, 0.2527], ["Si", "4e", 0.6249, 0.6249, 0.6249], ["Si", "4e", 0.7497, 0.7497, 0.7497], ["Si", "6f", 0.2496, 0, 0], ["Si", "6g", 0.2501, 0.5, 0.5], ["Si", "12h", 0.2496, 0.5, 0], ["Si", "12i", 0.125, 0.125, 0.6257], ["Si", "12i", 0.3757, 0.3757, 0.1247]], "relaxed_in": "r²SCAN", "starting_structure": "a calculated one from the Open Quantum Materials Database"}, "ground_state": {"method": "r²SCAN", "program": "dft", "energy_above_hull_meV_per_atom": 42, "band_gap_eV": 0.0, "magnetic_order": "antiferromagnetic", "kind_of_order_is_decided_in_this_method": false}, "notes_on_the_results": {"notes": ["The remaining notes are on the crystal's structure and ground state.", "The magnetic order is undecided, since the lowest states are too close to rank with confidence. DFT often gives a metal weak moments that the real one lacks, so this one's may not be real.", "The ground state's Fermi level lies about 0.2 eV below a gap of about 0.4 eV, with 2 holes between them for every 130 atoms.", "The ground state leaves out spin–orbit coupling, which is strong on Rh, and can change or remove the moments, and with them the order and any gap."]}, "run_times": {"this_property": ["HSE06 single point with band energies (130 atoms, 4 k-points, bands at 2 k-points, spin-polarised): 5.6 min on 32 vCPUs (Intel Xeon).", "HSE06 single point (130 atoms, 4 k-points, spin-polarised): 2.0 min on 32 vCPUs (Intel Xeon).", "Together these used 4.0 vCPU-hours."]}}